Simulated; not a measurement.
{"title": "N₂H₄(g) → NH₂* + NH₂*, at an adatom and the nearest rest atom (bare Al and bare N) on AlN(000-1)-2×2 with Al adatoms", "sort": "dissociative adsorption", "process": "epitaxy on AlN from the vapour, or its doping, pretreatment or contamination", "equation": "N₂H₄(g) → NH₂* + NH₂*", "surface": "AlN(000-1)-2×2 with Al adatoms: the face that ends in N, with one adatom over a hollow and one rest atom in each 2×2 unit. It is clean. The site is an adatom and the nearest rest atom (Al and N), which are bare. In the equation, * marks a group on the surface.", "molecules": ["hydrazine"], "series": [{"series": "dissociative adsorption, as the reaction changes (crystal: AlN; face: (000-1)-2×2 with metal adatoms; cover of the other sites: none; at an adatom and the nearest rest atom (bare Al and bare N))", "what_changes": "the reaction", "here": "N₂H₄(g) → NH₂* + NH₂*"}, {"series": "dissociative adsorption, as the crystal changes (reaction: N₂H₄(g) → NH₂* + NH₂*; face: (000-1)-2×2 with metal adatoms; cover of the other sites: none; site: an adatom and the nearest rest atom)", "what_changes": "the crystal", "here": "AlN, at an adatom and the nearest rest atom (bare Al and bare N)"}, {"series": "dissociative adsorption, as the face changes (reaction: N₂H₄(g) → NH₂* + NH₂*; crystal: AlN; cover of the other sites: none)", "what_changes": "the face", "here": "(000-1)-2×2 with metal adatoms, at an adatom and the nearest rest atom (bare Al and bare N)"}], "method": {"slab": "The slab has 8 atomic layers, and was built at the bulk's r²SCAN+rVV10 lattice constants. Its lowest two layers are held, as is the underside's ending of H on three dangling bonds in four and NH₃ on the fourth. The top's reconstruction and cover were chosen, and weren't tested against others. For this record DFT relaxed all but the 45 held atoms of the slab's 120 (Al₅₁N₅₁H₁₈), in a periodic cell of 10.75 by 10.75 Å at 120° (1.00 nm²) that is 27.5 Å high.", "dft": "Plane-wave PAW DFT in our DFT code, with a cutoff of 510 eV (around which the plane waves fade out), a 2×2 mesh of k-points shifted from Γ by 0.5 and 0.5 of a step, Gaussian smearing of 0.02 eV and a dipole correction. Each gas is one molecule in a box, at the same cutoff. Structures were converged on r²SCAN+rVV10's own forces, to 0.03 eV/Å unless a doubt says otherwise, by our optimiser, in which a learned potential only chooses the next point. Each energy is then a single point with a search for lower electronic states, magnetic ones included. The values in HSE06-D3(BJ), rev-vdW-DF2, RPBE and ωB97M-V are such single points on r²SCAN+rVV10's structures, and not those methods' own minima or saddles. RPBE has no dispersion term, so can put a state that dispersion binds, as it does a large adsorbed molecule, far too high.", "search": "Paths were searched with the potential PET-MAD (PET-MAD-S 1.6, learned from r²SCAN without spin), with D3(BJ) added. From 2 choices of reacting atoms it relaxed 95 poses with the bonds half made, tried to climb from 2 of them to saddles, and drove the bonds from 10 other starts, and found 10 paths, repeats included. The choices were of these sorts: NH₂ goes to the Al adatom and NH₂ to the N rest atom; NH₂ goes to the N rest atom and NH₂ to the Al adatom. 4 of the lowest paths were then tried in DFT. The record gives one that runs downhill from the gas if there is one, and otherwise the lowest, preferring those without side reactions. Each saddle has a negative curvature in DFT, and was followed down on both sides. A lower path, or another reaction altogether, may exist. Any barrier between the gas and the path's start wasn't searched for in DFT.", "zero_point_terms": "They are harmonic, from the vibrations of 14 atoms at and around the reacting bonds, with all the others held. Each is for r²SCAN+rVV10's own states, and needn't suit a method whose value is between others.", "warnings": "The optimiser's points go through the program's interface for dynamics, which can warn of a trajectory's energy whenever the search jumps to an unrelated structure. A real change of electronic state at a given structure shows against its single point, and is then listed as a doubt."}, "known_errors": ["This sort of step missed our check against measurements. Against 3 measured activation energies of hydrides' and HCl's sticking on Si(001) and Ge(001), with zero-point terms added and the lowest of our mechanisms for each, r²SCAN+rVV10 was off by 0.33 eV on average (98% of their mean size), and too low in each. On the same structures the error was 0.26 eV (77%) in HSE06-D3(BJ), 0.21 eV (62%) in rev-vdW-DF2, 0.19 eV (57%) in RPBE. An apparent activation energy of sticking is only a rough measure of the saddle's energy from the gas.", "In 94 random steps of this kind, a second search with two to four times the tries found a path more than 0.1 eV lower, or one with no barrier, in 6, where barriers averaged 1.0 eV. Six slower ones hadn't ended, and neither search can find a mechanism that wasn't among its routes.", "On our structures, mostly of non-metals, VASP's single points repeated 133 of r²SCAN+rVV10's barriers to 0.008 eV on average (1% of their mean size), and 159 reaction energies to 0.012 eV (1%). A finer k-mesh moved such values by under 0.01 eV on average (under 1%), and by 0.17 eV at most.", "Energies are electronic ones, extrapolated to no smearing, with no zero-point, thermal or entropy terms and no spin–orbit coupling. They hold for this slab and coverage, and the slab's size wasn't varied for this case."], "reacting_bonds": {"site_and_mechanism": "NH₂ goes to the Al adatom and NH₂ to the N rest atom", "bonds_to_form": ["N121–Al119", "N122–N4"], "bonds_to_break": ["N121–N122"]}, "outcome": "One saddle was found on the path.", "values": [{"quantity": "barrier", "definition": "The energy of the saddle less that of the path's start.", "eV": {"r²SCAN+rVV10": 1.25, "HSE06-D3(BJ)": 1.56, "rev-vdW-DF2": 1.08, "RPBE": 1.17, "ωB97M-V": 1.73}, "agreement": "The slab's 4 methods with dispersion span 0.65 eV, or 52% of r²SCAN+rVV10's value.", "zero_point_term_to_add_eV": {"r²SCAN+rVV10": -0.1}}, {"quantity": "saddle's energy from the gas", "definition": "The energy of the saddle less that of the reactants apart. It's negative where the saddle lies below the gas's level.", "eV": {"r²SCAN+rVV10": -0.99, "HSE06-D3(BJ)": -0.68, "rev-vdW-DF2": -0.94, "RPBE": -0.37, "ωB97M-V": -0.51}, "agreement": "The slab's 4 methods with dispersion agree on the sign, and span 0.48 eV, or 48% of r²SCAN+rVV10's value. RPBE, without dispersion, has the same sign as r²SCAN+rVV10.", "zero_point_term_to_add_eV": {"r²SCAN+rVV10": -0.01}}, {"quantity": "reverse barrier", "definition": "The energy of the saddle less that of the path's end.", "eV": {"r²SCAN+rVV10": 2.26, "HSE06-D3(BJ)": 2.6, "rev-vdW-DF2": 2.09, "RPBE": 2.14, "ωB97M-V": 2.84}, "agreement": "The slab's 4 methods with dispersion span 0.75 eV, or 33% of r²SCAN+rVV10's value.", "zero_point_term_to_add_eV": {"r²SCAN+rVV10": 0.0}}, {"quantity": "adsorption energy", "definition": "The energy of the path's start less that of the reactants apart. It's negative where the gas binds, before it reacts. Only places near the reacting sites were searched.", "eV": {"r²SCAN+rVV10": -2.24, "HSE06-D3(BJ)": -2.24, "rev-vdW-DF2": -2.01, "RPBE": -1.54, "ωB97M-V": -2.25}, "agreement": "The slab's 4 methods with dispersion agree on the sign, and span 0.24 eV, or 11% of r²SCAN+rVV10's value. RPBE, without dispersion, has the same sign as r²SCAN+rVV10.", "zero_point_term_to_add_eV": {"r²SCAN+rVV10": 0.09}}, {"quantity": "reaction energy", "definition": "The energy of the path's end less that of the reactants apart. It's negative where the step releases energy. The product is the minimum in which this path ends, and may not be the lowest.", "eV": {"r²SCAN+rVV10": -3.25, "HSE06-D3(BJ)": -3.28, "rev-vdW-DF2": -3.03, "RPBE": -2.51, "ωB97M-V": -3.35}, "agreement": "The slab's 4 methods with dispersion agree on the sign, and span 0.32 eV, or 10% of r²SCAN+rVV10's value. RPBE, without dispersion, has the same sign as r²SCAN+rVV10.", "zero_point_term_to_add_eV": {"r²SCAN+rVV10": -0.01}}], "rate_constants": {"about": "log₁₀ of rates in s⁻¹ over one saddle at one site, by harmonic transition-state theory. Each takes its method's energies, and r²SCAN+rVV10's quantum vibrations of the atoms that the zero-point terms cover, with those under 50 cm⁻¹ raised to that. The spread is that of the methods with dispersion. It isn't the whole error, since tunnelling, other paths, anharmonic motion and the other atoms' entropy are left out. None is given where a barrier is too low for the theory, or from a molecule that the method binds by under 3kT. They haven't been checked against measurements, and aren't rates of growth or etching.", "tables": [{"of": "From the gas over the saddle. It's for a free site and an ideal gas at 1 Torr, and holds while adsorbed molecules mostly desorb again. None is given where they would mostly fill the site.", "rates": [{"celsius": 1100, "log10_per_second": {"r²SCAN+rVV10": null, "HSE06-D3(BJ)": 4.2, "rev-vdW-DF2": null, "RPBE": 3.1, "ωB97M-V": 3.6}}, {"celsius": 1350, "log10_per_second": {"r²SCAN+rVV10": null, "HSE06-D3(BJ)": 3.9, "rev-vdW-DF2": null, "RPBE": 3.0, "ωB97M-V": 3.4}}, {"celsius": 1600, "log10_per_second": {"r²SCAN+rVV10": 4.6, "HSE06-D3(BJ)": 3.8, "rev-vdW-DF2": 4.4, "RPBE": 2.9, "ωB97M-V": 3.3}, "spread_in_decades": 1.3}]}, {"of": "From the path's start over the saddle. The molecule can desorb instead, so this doesn't rank gases by how readily they react.", "rates": [{"celsius": 1100, "log10_per_second": {"r²SCAN+rVV10": 8.1, "HSE06-D3(BJ)": 7.0, "rev-vdW-DF2": 8.7, "RPBE": 8.4, "ωB97M-V": 6.3}, "spread_in_decades": 2.4}, {"celsius": 1350, "log10_per_second": {"r²SCAN+rVV10": 8.8, "HSE06-D3(BJ)": 7.8, "rev-vdW-DF2": 9.3, "RPBE": 9.1, "ωB97M-V": 7.3}, "spread_in_decades": 2.0}, {"celsius": 1600, "log10_per_second": {"r²SCAN+rVV10": 9.3, "HSE06-D3(BJ)": 8.5, "rev-vdW-DF2": 9.8, "RPBE": 9.5, "ωB97M-V": 8.0}, "spread_in_decades": 1.8}]}, {"of": "Backwards from the path's end over the saddle.", "rates": [{"celsius": 1100, "log10_per_second": {"r²SCAN+rVV10": 3.6, "HSE06-D3(BJ)": 2.4, "rev-vdW-DF2": 4.3, "RPBE": 4.1, "ωB97M-V": 1.5}, "spread_in_decades": 2.8}, {"celsius": 1350, "log10_per_second": {"r²SCAN+rVV10": 4.9, "HSE06-D3(BJ)": 3.9, "rev-vdW-DF2": 5.4, "RPBE": 5.3, "ωB97M-V": 3.1}, "spread_in_decades": 2.3}, {"celsius": 1600, "log10_per_second": {"r²SCAN+rVV10": 5.9, "HSE06-D3(BJ)": 4.9, "rev-vdW-DF2": 6.3, "RPBE": 6.2, "ωB97M-V": 4.3}, "spread_in_decades": 2.0}]}]}, "states": {"about": "All of these are r²SCAN+rVV10's, unless a key names another method. An atom's number is its place in the cell, and a bonded neighbour is any atom within about 1.3 times the sum of the covalent radii, which at a saddle can be a mere contact. Energies count from the surface before the step, with any arriving gas far away. An imaginary wavenumber is from DFT's curvature along a direction that the optimiser's model gave, so its size is a lower limit. Stiff vibrations are the harmonic ones above 1300 cm⁻¹, of the atoms around the reacting bonds alone. A slab's gap and edges are those of the whole thin slab at its k-points, surface states and underside included, so they aren't the material's own. Those points omit Γ, so they can overstate even the slab's gap, and serve only to compare states. Where a molecule has no bound empty level, its LUMO is a state of its box. The dipole is the whole cell's, and is positive where its positive end is on top.", "in_order": [{"state": "the surface before the step", "is": "a minimum", "bonded_neighbours_Å": {"N4": "Al16 1.78, Al18 1.78, Al13 1.78", "Al119": "N10 1.86, N5 1.86, N8 1.86"}, "bader_charges_e": {"N4": -2.45, "Al119": 2.3}, "gap_eV": {"r²SCAN+rVV10": 1.77, "HSE06-D3(BJ)": 2.37}, "band_edges_from_the_vacuum_eV": {"r²SCAN+rVV10": {"highest_filled": -4.38, "lowest_empty": -2.61}, "HSE06-D3(BJ)": {"highest_filled": -4.71, "lowest_empty": -2.34}}, "dipole_e_Å": 0.97}, {"state": "the arriving gas", "is": "a molecule of N₂H₄", "lengths_Å": {"N121–N122": 1.43}, "stiff_vibrations_per_cm": [1306, 1338, 1673, 1688, 3439, 3452, 3548, 3554], "bonded_neighbours_Å": {"N121": "H125 1.01, H126 1.02, N122 1.43", "N122": "H123 1.01, H124 1.02, N121 1.43"}, "bader_charges_e": {"N121": -0.69, "N122": -0.69}, "homo_lumo_gap_eV": {"r²SCAN+rVV10": 5.76, "HSE06-D3(BJ)": 6.3}}, {"state": "the path's start", "is": "a minimum", "energy_eV": -2.24, "lengths_Å": {"N121–Al119": 1.96, "N122–N4": 3.23, "N121–N122": 1.48}, "stiff_vibrations_per_cm": [1307, 1477, 1609, 1649, 3374, 3412, 3452, 3519], "bonded_neighbours_Å": {"N4": "Al13 1.78, Al16 1.78, Al18 1.79", "Al119": "N10 1.88, N8 1.89, N5 1.89, N121 1.96", "N121": "H125 1.02, H126 1.02, N122 1.48, Al119 1.96", "N122": "H123 1.02, H124 1.02, N121 1.48"}, "bader_charges_e": {"N4": -2.44, "Al119": 2.48, "N121": -0.95, "N122": -0.7, "sum over the atoms from the gas": -0.02}, "gap_eV": {"r²SCAN+rVV10": 1.66, "HSE06-D3(BJ)": 2.27}, "dipole_e_Å": 1.35}, {"state": "the saddle", "is": "a saddle", "energy_eV": -0.99, "lengths_Å": {"N121–Al119": 1.88, "N122–N4": 2.27, "N121–N122": 2.11}, "angles_deg": {"N122–N121–Al119": 90, "N121–N122–N4": 134}, "imaginary_wavenumber_per_cm": 478, "stiff_vibrations_per_cm": [1555, 1575, 3431, 3525, 3542, 3614], "bonded_neighbours_Å": {"N4": "Al16 1.81, Al13 1.81, Al18 1.84", "Al119": "N121 1.88, N10 1.92, N5 1.94, N8 1.94", "N121": "H125 1.01, H126 1.01, Al119 1.88", "N122": "H123 1.02, H124 1.02"}, "bader_charges_e": {"N4": -2.16, "Al119": 2.49, "N121": -1.27, "N122": -0.72, "sum over the atoms from the gas": -0.4}, "gap_eV": {"r²SCAN+rVV10": 1.76, "HSE06-D3(BJ)": 2.41}, "dipole_e_Å": 1.0}, {"state": "the path's end", "is": "a minimum", "energy_eV": -3.25, "lengths_Å": {"N121–Al119": 1.79, "N122–N4": 1.49, "N121–N122": 3.58}, "stiff_vibrations_per_cm": [1319, 1563, 1635, 3392, 3456, 3549, 3630], "bonded_neighbours_Å": {"N4": "N122 1.49, Al16 1.87, Al13 1.87, Al18 1.89", "Al119": "N121 1.79, N10 1.97, N5 1.98, N8 1.98", "N121": "H126 1.01, H125 1.01, Al119 1.79", "N122": "H124 1.02, H123 1.02, N4 1.49"}, "bader_charges_e": {"N4": -1.72, "Al119": 2.49, "N121": -1.55, "N122": -0.74, "sum over the atoms from the gas": -0.84}, "gap_eV": {"r²SCAN+rVV10": 1.8, "HSE06-D3(BJ)": 2.49}, "dipole_e_Å": 0.72}]}, "structures": {"about": "Positions in Å of the reacting groups and the atoms that hold them, with the vacuum along +z. The slab is periodic in its plane, so two bonded atoms may be printed a cell apart. The minima and saddles are r²SCAN+rVV10's.", "the path's start": "N4 4.47 1.57 16.27; N5 1.86 3.21 16.43; N8 4.36 4.65 16.43; N10 1.86 6.09 16.45; Al13 3.64 0.11 15.68; Al16 6.15 1.55 15.68; Al18 3.63 3.03 15.66; Al119 2.69 4.65 17.31; N121 2.99 4.12 19.18; N122 3.73 2.84 19.14; H123 3.17 2.24 18.53; H124 4.53 3.03 18.53; H125 2.15 3.95 19.73; H126 3.56 4.76 19.73", "the saddle": "N4 4.46 1.58 16.24; N5 1.86 3.20 16.40; N8 4.36 4.64 16.40; N10 1.87 6.08 16.47; Al13 3.63 0.08 15.68; Al16 6.18 1.55 15.68; Al18 3.60 3.08 15.61; Al119 2.70 4.63 17.42; N121 3.07 4.01 19.15; N122 4.04 2.32 18.35; H123 3.16 2.22 17.86; H124 4.56 3.03 17.86; H125 2.36 3.59 19.74; H126 3.78 4.41 19.74", "the path's end": "N4 4.46 1.59 16.28; N5 1.86 3.20 16.43; N8 4.36 4.64 16.43; N10 1.86 6.09 16.43; Al13 3.62 0.04 15.65; Al16 6.22 1.54 15.65; Al18 3.57 3.13 15.64; Al119 2.69 4.65 17.49; N121 2.82 4.42 19.26; N122 4.45 1.60 17.77; H123 3.48 1.70 18.05; H124 4.86 2.49 18.05; H125 2.01 4.18 19.82; H126 3.43 5.00 19.82"}, "run_times": ["relaxations with the learned potential PET-MAD and D3(BJ) (120 atoms): 26 s on 8 vCPUs (Intel Xeon).", "search for the step's paths with the learned potential PET-MAD and D3(BJ) (126 atoms): 1,951 s on 16 vCPUs (AMD EPYC).", "r²SCAN+rVV10 relaxation in our DFT code, with the learned potential PET-MAD choosing the steps, 4 runs (120 to 126 atoms): 33 to 100 s each on 16 vCPUs (AMD EPYC).", "r²SCAN+rVV10 single point in our DFT code, with a search for lower electronic states, 7 runs (120 to 126 atoms): 56 to 203 s each on 16 vCPUs (AMD EPYC, AMD EPYC 9755, Intel Xeon).", "r²SCAN+rVV10 relaxation of a molecule in our DFT code, with the learned potential PET-MAD choosing the steps (6 atoms): 17 s on 8 vCPUs (AMD EPYC).", "r²SCAN+rVV10 single point of a molecule in our DFT code, with a search for lower electronic states (6 atoms): 16 s on 8 vCPUs (AMD EPYC).", "r²SCAN+rVV10 search for saddles and their ends in our DFT code, with the learned potential PET-MAD choosing the steps (126 atoms): 1,347 s on 16 vCPUs (Intel Xeon).", "rev-vdW-DF2 single point of a molecule in our DFT code, with a search for lower electronic states (6 atoms): 9 s on 8 vCPUs (AMD EPYC).", "RPBE single point of a molecule in our DFT code, with a search for lower electronic states (6 atoms): 6 s on 8 vCPUs (AMD EPYC).", "HSE06-D3(BJ) single point of a molecule in our DFT code, with a search for lower electronic states (6 atoms): 14 s on 8 vCPUs (AMD EPYC).", "ωB97M-V single point of a molecule in our DFT code, with a search for lower electronic states (6 atoms): 33 s on 8 vCPUs (AMD EPYC).", "rev-vdW-DF2 single point in our DFT code, with a search for lower electronic states (120 atoms): 41 s on 16 vCPUs (AMD EPYC).", "RPBE single point in our DFT code, with a search for lower electronic states (120 atoms): 44 s on 16 vCPUs (AMD EPYC).", "HSE06-D3(BJ) single point in our DFT code, with a search for lower electronic states (120 atoms): 15 s on one H200.", "ωB97M-V single point in our DFT code, with a search for lower electronic states (120 atoms): 41 s on one H200.", "rev-vdW-DF2 single points on 3 structures in our DFT code, with a search for lower electronic states (126 atoms): 342 s on 16 vCPUs (Intel Xeon).", "RPBE single points on 3 structures in our DFT code, with a search for lower electronic states (126 atoms): 191 s on 16 vCPUs (AMD EPYC 9755).", "HSE06-D3(BJ) single points on 3 structures in our DFT code, with a search for lower electronic states (126 atoms): 53 s on one H100.", "ωB97M-V single points on 3 structures in our DFT code, with a search for lower electronic states (126 atoms): 110 s on one H100.", "r²SCAN+rVV10 force constants by finite differences in our DFT code, 4 runs (120 to 126 atoms): 282 to 1,399 s each on 16 vCPUs (AMD EPYC, Intel Xeon).", "r²SCAN+rVV10 force constants by finite differences in our DFT code (6 atoms): 58 s on 8 vCPUs (AMD EPYC)."]}